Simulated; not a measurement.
{"formula": "CeYAsO2", "space_group": "I4mm", "property": "a calculation that gave no result", "of": {"calculation": "a core-hole calculation", "settings": {"element": "Ce", "functional": "hse06"}}, "method": {"name": "a core-hole calculation in HSE06, for the crystal as relaxed in r²SCAN", "program": "dft"}, "caution": "The crystal's structure or ground state is in some doubt; see the notes after the results.", "structure": {"cell": {"a": 3.824, "c": 12.193}, "sites": [["Ce", "2a", 0, 0, 0], ["Y", "2a", 0, 0, 0.3023], ["As", "2a", 0, 0, 0.6466], ["O", "4b", 0, 0.5, 0.3991]], "relaxed_in": "r²SCAN", "starting_structure": "a calculated one from the Alexandria database"}, "ground_state": {"method": "r²SCAN", "program": "dft", "energy_above_hull_meV_per_atom": 55, "magnetic_order": "none"}, "notes_on_the_results": {"notes": ["The DFT code gave no binding energy, since with the hole the supercell's moments or occupations changed by more than it allows for a hole.", "The remaining notes are on the crystal's structure and ground state.", "In r²SCAN, a gap as narrow as this crystal's is often half the real one, or less."]}, "run_times": {"this_calculation": ["HSE06 single point (5 atoms, 72 k-points): 17 s on 16 vCPUs (AMD EPYC).", "r²SCAN DFPT permittivity and Born charges with their ground state (5 atoms, 400 k-points, 800-point k-mesh for the field's response in a reduced basis, 5,200-point k-mesh for the sum of the electric susceptibility): 1.7 min on 16 vCPUs (AMD EPYC).", "HSE06 ΔSCF core-level binding energy from a ground state and a spin-polarised core-hole run, with its final state rejected (45 atoms, 2×2×2 k-mesh): 92 min on 16 vCPUs (Intel Xeon).", "Together these used 25 vCPU-hours."]}}